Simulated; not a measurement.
{"formula": "BaCuScS3", "space_group": "Cmcm", "property": "point defect", "of": {"defect": "Ba vacancy"}, "method": {"name": "r²SCAN supercell at one k-point, searched from several starting structures in PBEsol, corrected for its size, and set against HSE06's band edges", "program": "VASP 6.6.1, with our DFT code for the band edges and the permittivity, and pydefect 0.10.1 for the correction", "known_error": "This sort of defect wasn't checked systematically, but donors' levels deeper than 0.1 eV were 0.4 eV from measured ones on average, and anion vacancies' 0.6 eV; formation energies were 0.5 eV off for Schottky and Frenkel pairs, nearly all in halides, and a like calculation of neutral oxygen vacancies was 0.8 eV off."}, "notes": ["Charges from +2 to −2 were calculated, in a supercell of 60 atoms whose images lie 9.8 Å apart. There, at one mean-value k-point, away from Γ, VASP relaxed 25 defect structures with PBEsol, and then, with r²SCAN, the best at each charge that the defect held. A relaxation stops, often at its first step in the second functional, once it is predicted to gain under 4 meV more in the first or 8 meV in the second, and that gain is counted. One that runs out of steps may have up to 50 meV left. The size correction (after Kumagai and Oba) uses a static permittivity of 13.6 to 19.8 by axis.", "At a charge of 0 or above, the vacancy's holes can bond the anions around it in many ways. So further starting structures brought those anions together, or moved one towards the empty site. The most promising new structures, if any, were also relaxed in r²SCAN, and count where it finds them clearly lower. A still lower one isn't ruled out.", "The remaining notes are on the crystal's structure and ground state.", "r²SCAN puts Cu's and Ag's filled d levels too high, so such a compound's gap is typically 0.6 to 1.1 eV too narrow, and can close."], "caution": "Some of these results are doubtful; see the notes after them.", "structure": {"cell": {"a": 3.894, "b": 13.446, "c": 9.804}, "sites": [["Ba", "4c", 0, 0.256, 0.25], ["Cu", "4c", 0, 0.5329, 0.25], ["Sc", "4a", 0, 0, 0], ["S", "4c", 0, 0.9375, 0.25], ["S", "8f", 0, 0.3732, 0.5544]], "relaxed_in": "r²SCAN", "starting_structure": "a calculated one from the Materials Project"}, "values": {"host_band_gap_eV": 1.77, "stable_charges": [0, -1, -2], "transition_levels": [{"charges": "0/-1", "above_valence_band_eV": 0.03, "below_conduction_band_eV": 1.74, "kind": "shallow acceptor"}, {"charges": "-1/-2", "above_valence_band_eV": 0.13, "below_conduction_band_eV": 1.64, "kind": "shallow acceptor"}], "formation_energy_with_fermi_level_at_valence_band_top_eV": {"0": 1.44, "-1": 1.47, "-2": 1.6}, "formation_energy_with_fermi_level_in_mid_gap_eV": -0.17, "growth_for_these_energies": {"favours_the_defect": "most", "chemical_potentials_from_elements_at_0_K_eV": {"Ba": -5.16}, "in_equilibrium_with": ["solid BaSc₂S₄ (structure by analogy)", "solid Cu₂ScS₄ from our own calculations"]}, "opposite_growth": {"chemical_potentials_from_elements_at_0_K_eV": {"Ba": -3.49}, "in_equilibrium_with": ["elemental Cu", "solid Ba₃Sc₂S₆ from our own calculations"], "adds_to_formation_energy_eV": 1.67}}, "ground_state": {"method": "r²SCAN", "program": "our DFT code", "energy_above_hull_meV_per_atom": 0, "magnetic_order": "none"}, "notes_on_the_results": {"notes": ["Aligned by the mean electrostatic potential, HSE06's valence-band top lies 0.56 eV below r²SCAN's, and its conduction-band bottom 0.15 eV above r²SCAN's, whose gap is 1.06 eV with the supercell's settings. Unless it is said below, a deep level stays put while those edges move, so its depth changes by that edge's shift.", "The level (0/−1) is shallow: no deeper state of its hole was found by a search that began in PBEsol, and a hydrogen-like model with a calculated band mass of 0.69 free-electron masses binds it by roughly 0.032 eV. The level (−1/−2) is shallow: no deeper state of its hole was found by a search that began in PBEsol, and a hydrogen-like model with a calculated band mass of 0.69 free-electron masses binds it by roughly 0.13 eV.", "At a charge of −2, its 8 nearest S (at first 3.12 to 3.38 Å away) move about 0.05 Å outwards, and its 3 nearest Cu (at first 3.58 to 3.72 Å away) move about 0.05 Å outwards.", "At a charge of 0 it or the atoms near it can rearrange, but the best such structure that was found misses being stable by 0.36 eV where it comes nearest: its 8 nearest S (at first 3.12 to 3.38 Å away) move by up to 0.1 Å outwards and 0.7 Å inwards, and its 3 nearest Cu (at first 3.58 to 3.72 Å away) move by under 0.05 Å on average, and two S have formed a bond of 2.15 Å.", "With the Fermi level at the valence-band top, the formation energy is 2.10 eV at a charge of +2. By these runs that charge is never stable, and in a larger cell the defect may not keep it.", "With the Fermi level less than 0.97 eV below the conduction-band bottom its energy is below zero, so it would form until it had pushed the Fermi level back."]}, "run_times": {"this_property": ["Our DFT code, r²SCAN single point (12 atoms, 48 k-points): 8 s on 4 vCPUs (AMD EPYC).", "Our DFT code, HSE06 single point with band energies (12 atoms, 81 k-points, bands at 1 k-point): 2.0 min on 16 vCPUs (AMD EPYC).", "Our DFT code, r²SCAN single point with band energies (12 atoms, 96 k-points, bands at 4 k-points): 14 s on 4 vCPUs (AMD EPYC).", "Our DFT code, r²SCAN DFPT Γ-point phonons, permittivity and Born charges with their ground state (12 atoms, 96 k-points, further k-points of its own for the field's response): 51 s on 16 vCPUs (AMD EPYC).", "pydefect, finite-size charge corrections, 18 runs: 2 to 3 s each on 4 vCPUs, summing to 39 s.", "Its runs, timed or not, include those on the perfect crystal, and any on an element, but not those behind its hull of competing phases."]}}